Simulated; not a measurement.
{"formula": "GdCr2Al20", "space_group": "Fd-3m", "property": "plasma frequency and Fermi velocity", "method": {"name": "r²SCAN", "program": "The DFT code and BoltzTraP2 26.3.1", "known_error": "In our tests on 28 metals, its plasma frequencies missed the measured ones by 13% in the median and were mostly too high, most of all in the magnets Fe and FeSn, at 1.7 and 2.6 times the measured."}, "notes": ["BoltzTraP2 interpolated the bands from 9880 irreducible k-points. The sums over the Fermi surface are at 300 K, without spin–orbit coupling. The plasma frequency is Drude's, unscreened. All electrons are taken to have one mean free path λ, which isn't calculated. Correlations that make electrons heavier are left out.", "These are the figures of the magnetic order that is given, and can change much with that order.", "The remaining notes are on the crystal's structure and ground state.", "r²SCAN puts the magnetic metals Cr, Fe and Co too low in energy beside many of their compounds, so one that has been made can seem unstable, most of all where that element is among its competing phases.", "r²SCAN can give a metal moments that are too large, or that the real one lacks, and can choose the wrong order."], "values": {"plasma_frequency_eV": 2.95, "rms_fermi_velocity_1e5_m_per_s": 3.65, "resistivity_times_mean_free_path_1e-16_ohm_m2": 23.5, "spin_polarisation_of_current_percent": -4}, "structure": {"origin_choice": 2, "cell": {"a": 14.355}, "sites": [["Gd", "8a", 0.125, 0.125, 0.125], ["Cr", "16d", 0.5, 0.5, 0.5], ["Al", "16c", 0, 0, 0], ["Al", "48f", 0.4885, 0.125, 0.125], ["Al", "96g", 0.0584, 0.0584, 0.3264]], "relaxed_in": "r²SCAN", "starting_structure": "a measured one from the Crystallography Open Database"}, "ground_state": {"method": "r²SCAN", "program": "dft", "energy_above_hull_meV_per_atom": 3, "magnetic_order": "ferromagnetic"}, "notes_on_the_results": {"notes": ["The mean plasma frequency is 2.04 eV for the majority spin and 2.13 eV for the minority spin, which add in squares. In these sums the two spins have 0.20 and 0.21 states per eV and atom, with root-mean-square velocities of 3.61 and 3.68 × 10⁵ m/s. With one relaxation time, the current's spin polarisation is 4%, in favour of the minority spin."]}, "run_times": {"this_property": ["r²SCAN single point with band energies, 85 runs (46 atoms, 5×5×5 k-mesh, spin-polarised): from 35 s (bands at 20 k-points) to 5.1 min (bands at 247 k-points) on 16 vCPUs (AMD EPYC), summing to 3.2 h.", "BoltzTraP2, band interpolation and Boltzmann transport, 7 runs (46 atoms): from 5 s (24 bands, 10 irreducible k-points) to 69 s (27 bands, 1,330 irreducible k-points) on 4 vCPUs (AMD EPYC), summing to 2.0 min.", "BoltzTraP2, band interpolation and Boltzmann transport, 2 runs (46 atoms, 27 bands): 4.3 min (3,654 irreducible k-points) and 22 min (9,880 irreducible k-points) on 32 vCPUs (Intel Xeon).", "Together these used 65 vCPU-hours."]}}